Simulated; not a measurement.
{"formula": "ZrS2", "space_group": "P-3m1", "property": "a structure, formation energy and energy above competing phases from up to four learned potentials", "method": {"name": "a look by learned potentials, starting from the crystal as relaxed in r²SCAN+rVV10", "program": "UPET 0.3.1; MACE 0.3.16; ASE 3.30", "run_in": "the learned potential PET-MAD", "as_run": ["Learned potentials relaxed the crystal again, with its symmetry kept, so the structure and all values here come from their relaxations and not from DFT's. They give no moments and no gap. This is PET-MAD's structure."], "in_general": "Up to four learned potentials, and not DFT, relax the crystal, its elements and its likeliest competing phases: PET-MAD 1.6 and PET-OMATPES, which learned r²SCAN, and PET-OMat and MACE-MPA-0, which learned PBE. The first that suits it gives the values. None has dispersion or tells magnetic orders apart. For nine in ten dense, nonmagnetic crystals, volume was within 1% of r²SCAN's, and energy above competing phases within 25 meV per atom. ASE relaxes each structure, and our own scripts compare their energies. A gas is taken as a solid, with a fixed correction to r²SCAN's gas in the potentials that learned that functional.", "caveats": ["This crystal's bonds form no network in three dimensions. If its parts are held together only weakly, the volume can be far off, since the energy then changes little with the gaps between them and no potential has dispersion."]}, "notes": ["potential | learned from | space group | volume (Å³ per atom) | formation energy (eV per atom) | height above the lowest mixture (meV per atom) | height above the formula's lowest other listed structure (meV per atom)", "This crystal's bonds form no network in three dimensions. If its parts are held together only weakly, the volume can be far off, since the energy then changes little with the gaps between them and no potential has dispersion.", "Fixed settings of the potentials' relaxations of a crystal and its competing phases, unless a run says otherwise: BFGS moves the atoms and the cell together, in steps of up to 0.15 Å, until the forces are under 0.003 eV/Å or ten energies in a row lie within 0.04 meV per atom. It stops after 300 steps, or fewer in a cell of over 20 atoms, and has then settled only if its energy moved by under 2 meV per atom in the last fifth of those steps."], "structure": {"cell": {"a": 3.674, "c": 5.86}, "sites": [["Zr", "1a", 0, 0, 0], ["S", "2d", "1/3", "2/3", 0.2462]], "relaxed_in": "r²SCAN+rVV10", "starting_structure": "a calculated one from the Materials Project"}, "values": {"volume_in_a_learned_potential_at_its_own_relaxed_structure_in_Å³_per_atom": 23.67, "formation_energy_in_a_learned_potential_at_its_own_relaxed_structures_in_eV_per_atom": -1.797, "energy_above_competing_phases_in_a_learned_potential_at_its_own_relaxed_structures_in_meV_per_atom": -46}, "notes_on_the_results": {"notes": ["Learned potentials relaxed the crystal again, with its symmetry kept, so the structure and all values here come from their relaxations and not from DFT's. They give no moments and no gap. This is PET-MAD's structure.", "Relaxed ZrS₂: space group P-3m1, 3 atoms in the primitive cell, 23.67 Å³ per atom, 3.63 g/cm³", "{\"group\": \"P-3m1\", \"cell\": {\"a\": 3.708, \"c\": 5.966}, \"sites\": [[\"Zr\", \"1a\", 0, 0, 0], [\"S\", \"2d\", \"1/3\", \"2/3\", 0.2395]]}", "Neighbours: Zr has 6 S at 2.57 Å [ZrS₆ octahedron]. S has 3 Zr at 2.57 Å. The shortest Zr–Zr distance is 3.71 Å.", "The strongest bonds, judged by their lengths, form layers, and the shortest contact between those is S–S at 3.77 Å.", "PET-MAD | r²SCAN | P-3m1 | 23.67 | −1.797 | −46 | −11", "PET-OMATPES | r²SCAN | P-3m1 | 24.14 | −1.791 | −58 | −5", "PET-OMat | PBE | P-3m1 | 25.35 | −1.544 | −41 | −1", "MACE-MPA-0 | PBE | P-3m1 | 24.54 | −1.514 | −20 | −1", "Each potential's energies are on its own scale. It relaxed the elements too, and the listed phases that were likeliest to compete: 3 compounds of other formulas and one other structure of this formula. In PET-MAD the energy above these competing phases is −46 meV per atom, which is the height above the mixture.", "In each potential, the lowest mixture is 82% Zr₁₃S₂₄ (structure by analogy, space group P-1) and 18% ZrS₃ (from the Materials Project, space group P2_1/m), by atoms. In each potential, the formula's lowest other listed structure is ZrS₂ (structure by analogy, space group C2/m).", "Relaxing the crystal took 7 steps in PET-MAD, 12 steps in PET-OMATPES (from PET-MAD's result), 13 steps in PET-OMat and 12 steps in MACE-MPA-0."]}, "run_times": {"this_calculation": ["The learned potentials MACE-MPA-0, PET-MAD, PET-OMat and PET-OMATPES, relaxation in each, 10 runs: from 13 s (3 atoms) to 1.9 min (32 atoms) on 4 vCPUs (AMD EPYC), summing to 5.8 min."]}}